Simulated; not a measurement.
{"formula": "Na2HgMnBr6", "space_group": "R3", "property": "magnetic ground state among collinear orders", "method": {"name": "r²SCAN+U+rVV10 (U = 1.7 eV on Mn)", "program": "dft", "known_error": "On oxides and halides with a U in our tests, it told rightly whether a magnet has a net moment or is an antiferromagnet in 158 of 184, missed measured ordered moments by 0.3 μB on average, and gave an order to 10 of 11 that really have none. Its competing phases and elements may have used any of our builds. Put on one zero, their energies agreed within 0.13 meV per atom in nine of ten, but about one magnetic run in fifty ended in another state."}, "notes": ["The moments are spins alone, and a site's is that within a sphere whose radius is about 0.4 of its atom's shortest bond.", "The values with spin–orbit coupling rest on a further run, with no atom moved and the spins started along c. All the others leave it out.", "In our tests on five chlorides and bromides, the gap in r²SCAN with a U was up to 1.5 eV too narrow."], "caution": "Some of these results are doubtful; see the notes after them.", "structure": {"cell": {"a": 7.139, "c": 18.875}, "sites": [["Na", "3a", 0, 0, 0], ["Na", "3a", 0, 0, 0.4939], ["Hg", "3a", 0, 0, 0.1995], ["Mn", "3a", 0, 0, 0.6954], ["Br", "9b", -0.0018, 0.3686, 0.4343], ["Br", "9b", 0.0431, 0.6866, 0.2702]], "relaxed_in": "r²SCAN+U+rVV10 (U = 1.7 eV on Mn)", "starting_structure": "a calculated one from the Alexandria database"}, "values": {"magnetic_order": "antiferromagnetic", "kind_of_order_is_decided_in_this_method": true, "net_moment_μB_per_formula_unit": 0.0, "site_moments_μB": {"Mn": [4.53, -4.53]}, "with_spin_orbit": {"sizes_of_spin_moments_μB": {"Mn": 4.53}}, "without_it_on_the_same_k_points": {"sizes_of_spin_moments_μB": {"Mn": 4.53}}, "list_of_orders": [{"order": "the ground state's order (spins opposed in 2/3 of the Mn–Mn pairs at 7.14 Å and 2/3 at 7.52 Å)", "energy_meV_per_magnetic_atom": -6.2}, {"order": "spins opposed in none of the Mn–Mn pairs at 7.14 Å and all at 7.52 Å", "energy_meV_per_magnetic_atom": -5.0}, {"order": "spins opposed in 2/3 of the Mn–Mn pairs at 7.14 Å and 1/3 at 7.52 Å", "energy_meV_per_magnetic_atom": -3.9}, {"order": "parallel spins", "energy_meV_per_magnetic_atom": 0}]}, "ground_state": {"method": "r²SCAN+U+rVV10", "program": "dft", "energy_above_hull_meV_per_atom": 47}, "notes_on_the_results": {"notes": ["By their coarse meshes of k-points, the list's energies can be several meV off.", "Spins are opposed in 2/3 of the Mn–Mn pairs at 7.14 Å and in 2/3 at 7.52 Å. The spins form alternating (012) layers, 5.2 Å apart. With its spins parallel, the net moment is 5.00 μB per formula unit, which counts the spin outside the spheres too.", "This is the lowest state found from four collinear starts. The list's distances and energies, per Mn, are from rougher runs with fewer k-points, on the structure relaxed from parallel spins. With the full k-points, and relaxed only where that promised a gain, this state lies 6.1 meV per Mn below parallel spins. Relaxing this order promised next to no gain, so its structure is the one to which the parallel start relaxed."]}}